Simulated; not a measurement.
{"step": "Mo(CH2CHCH2)4* + H* → Mo(CH2CHCH2)3* + CH3CHCH2*", "covered_by": "H*, 20 in the cell, or 11.4 a nm²", "face": "Mo(110)", "about": "Part of a network of reactions for the thermal atomic layer deposition of Mo on itself. The slab was cut from the crystal at rev-vdW-DF2's lattice (a = 3.149 Å), and is 6.7 Å thick, with its lowest 50% of atoms held. In rev-vdW-DF2's tests of this slab with Cl, CO and an adatom, a finer k-mesh than the energies' moved an energy of adsorption by up to 0.03 eV (1.5%), a wider cell (where the site was the same) by 0.02 eV (0.8%), and more held layers by 0.02 eV (0.9%), where the percentages are of those energies' mean size. ", "method": "Plane-wave PAW DFT in our DFT code. rev-vdW-DF2 made the structures and vibrations, from starts that learned potentials proposed, and r²SCAN+rVV10, optB88-vdW and RPBE are single points on those structures. optB88-vdW is close kin to rev-vdW-DF2, so their agreement shows little. RPBE has no dispersion, so it binds large fragments too weakly, to the slab and to each other. A star marks what is adsorbed. Energies are electronic, with no zero-point energy unless they say so. PET-MAD ran with D3 dispersion. The slab is Mo100, with its lowest 50 atoms held, in a cell of 1.75 nm² by 27.5 Å, with a dipole correction. Its k-mesh is 2×2 shifted for structures and 3×3 for energies, which are extrapolated from a Gaussian smearing of 0.2 eV. Each energy had a search for lower electronic states. rev-vdW-DF2's also tested for a magnet, and the other methods have spin only where it found one. In a bond or a structure the slab's atoms are marked (s) and the layer's (l), and z is from the slab's highest atom under the layer alone. Atoms count as bonded within 1.22 times the sum of their covalent radii plus 0.1 Å, and hollows of different stacking aren't told apart. Wavenumbers are with the slab held still, so by the reduced mass the stretch of a bond to one of its atoms is too low, by up to about half where that atom is much the lighter. The layer is held still too, so the stretch of a heavy atom's bond to one of its light atoms can be several times too low. The layer's copies are spectators, and whatever the equation names is added to them. Every structure has that same count, which stay whole on the slab but are arranged anew, and its energy is taken against the layer alone, as its own search arranged it, which needn't be the lowest way. What is added can squeeze the spectators into the rest of a small cell, which can cost more than on a wide face at this coverage. Only a metal atom that is added, bare or in a complex, may bond to spectators, and not if one of its ligands is their like. Any other bond to one counts as another species, and so as another step. Whether such a layer would form, or last at a process's temperature, isn't tested here. Each reactant and product is at its lowest found, in a cell of its own with the whole layer. But Mo(CH2CHCH2)4* was sought by landing the free molecule, so a lower form may lie behind a barrier. A path may pass through such a form, and the values still count from the given one.", "the_layer_alone_in_rev-vdW-DF2": {"copies_by_their_bonds": {"H to 3 Mo": 20}}, "search": "The learned potential PET-MAD began 64 scans, and refined the lowest. DFT tried 5 of its lowest paths, and a lower one may exist. Moves between sites, of the spectators too, are taken to be faster than the step.", "known_errors": ["Against 15 barriers of small molecules on Ru, Rh, Ir and NiAl, derived from measurements (three are those of functionals that match molecular beams, one of them RPBE), the mean absolute error was 0.41 eV (46% of the mean size) in rev-vdW-DF2, 0.50 (55%) in r²SCAN+rVV10, 0.35 (39%) in optB88-vdW and 0.16 (18%) in RPBE. On average rev-vdW-DF2 put the 7 from the gas 0.56 eV (77%) too low, the 5 splittings on the surface 0.29 eV (31%) too low and the 3 recombinations 0.28 eV (22%) too high. In rev-vdW-DF2, 29 differences between them of over 0.2 eV (0.87 on average) were 58% off, and 86% had the right sign. So rev-vdW-DF2 missed our pass mark (0.2 eV and 25%, with differences under 50% off and 85% right in sign). RPBE met it. Trends between faces are barely tested. No measured case had a halogen, a precursor or a large ligand, or was on Mo or a silicide.", "In all 26 whole reactions that were checked against tabulated enthalpies (of metal halides, carbonyls and RuO₄), all four methods put the way from the gaseous precursor to the film too far uphill, by a mean 1.6 to 1.9 eV a molecule (47% to 57% of the mean size). Their spread doesn't show this error, and how it's shared among the steps is unknown.", "That check is of clean faces. Among spectators only two values were checked, water's binding among O on Ru and CO's barrier to burning among O on Rh (with 0.44 of a layer, against the measured 0.5), and the mean absolute error was 0.18 eV (20% of the mean size) in rev-vdW-DF2, 0.33 (37%) in r²SCAN+rVV10, 0.18 (21%) in optB88-vdW and 0.27 (30%) in RPBE. These are too few for a pass.", "A lower arrangement may exist. A fragment that is no step's reactant has seldom had such a start.", "Of 161 random states and tops on covered faces, a search twice as long from another seed found one lower by over 0.1 eV for 29 (18%), by 1.12 eV at most, and only a higher one for 25. It found one for 1 of the 2 that had none.", "In 14 random cases with no spin in the narrower cells, VASP's r²SCAN+rVV10 gave the saddles' heights over their two ends within 0.008 eV of this program's on average (1.0% of their mean size), and 0.04 eV at worst."], "outcome": "The top is a saddle that was converged on DFT's forces, with a negative curvature along its mode. DFT relaxations from its two sides gave the structures before and after it. Those could stop at 0.05 eV/Å, so either may be a shelf and no true minimum. The Mo–C distance is already 2.79 Å in the minimum before this saddle, which is past what counts as a bond. ", "top_above_the_reactants_eV": {"covered": {"rev-vdW-DF2": 2.23, "r²SCAN+rVV10": 2.54, "optB88-vdW": 2.13, "RPBE": 2.03, "range": "0.51 eV, 23% of their mean size (0.41 eV without RPBE)"}}, "rates": {"about": "By transition-state theory, at kT/h over the highest in free energy of the top and the two sides, with no tunnelling, diffusion or count of equivalent paths. Where two fragments meet, a constant is per site, and is to be multiplied by both coverages. The adsorbate's atoms vibrate harmonically on a rigid slab, with imaginary modes and those under 50 cm⁻¹ raised to that, which understates the entropy of what is loosely bound. They leave out the layer's own vibrations and the entropy of its arrangements. The products apart have no energy here, so no rise to them is counted.", "°C": [200, 300, 400], "forward": {"rev-vdW-DF2_zero_point_change_to_the_top_eV": 0.05, "rev-vdW-DF2_prefactor_over_the_top_at_300_°C_per_s": "2.9e+13", "log10_rate_constant_per_s": {"rev-vdW-DF2": [-10.8, -6.5, -3.5], "r²SCAN+rVV10": [-14.2, -9.3, -5.8], "optB88-vdW": [-9.8, -5.7, -2.8], "RPBE": [-8.8, -4.8, -2.1], "range": [5.4, 4.5, 3.7], "range_without_RPBE": [4.4, 3.6, 3.0]}}}, "in_rev-vdW-DF2": {"apart": {"Mo(CH2CHCH2)4*": "C to 3 Mo (×3); C to 1 Mo (×2); H to 1 Mo (×2); C to 2 Mo", "H*": "H to 3 Mo"}, "along_the_path": {"before": {"eV_against_the_top_on_the_structures_mesh": -1.2, "parting_Mo1–C10_Å": 2.79, "forming_C15–H34_Å": 2.77, "bonded": "C to 2 Mo (×3); C to 1 Mo (×2); C to 3 Mo; H to 1 Mo; H to 3 Mo"}, "top": {"eV_against_the_top_on_the_structures_mesh": 0.0, "parting_Mo1–C10_Å": 3.31, "forming_C15–H34_Å": 1.51, "bonded": "C to 2 Mo (×3); C to 1 Mo (×3); H to 1 Mo"}, "after": {"eV_against_the_top_on_the_structures_mesh": -0.65, "parting_Mo1–C10_Å": 3.19, "forming_C15–H34_Å": 1.1, "bonded": "C to 2 Mo (×3); C to 1 Mo (×2)"}}, "at_the_top": {"bonds_to_the_slab_Å": {"C2–Mo(s)": [2.31, 2.54], "C5–Mo(s)": [2.29], "C7–Mo(s)": [2.37, 2.47], "C10–Mo(s)": [2.24], "C13–Mo(s)": [2.36, 2.52], "C15–Mo(s)": [2.37], "H34–Mo(s)": [1.81]}, "own_bonds_Å": {"Mo1–C2": 2.44, "Mo1–C5": 2.21, "C2–C5": 1.48, "Mo1–C7": 2.51, "C5–C7": 1.5, "Mo1–H8": 2.13, "C10–C13": 1.46, "C13–C15": 1.48, "Mo1–C18": 2.33, "Mo1–C21": 2.26, "C18–C21": 1.41, "Mo1–C23": 2.26, "C21–C23": 1.42, "Mo1–C26": 2.22, "Mo1–C29": 2.17, "C26–C29": 1.43, "Mo1–C31": 2.21, "C29–C31": 1.43}, "bader_charge_e": -1.31, "bader_charges_e": {"Mo1": 1.24, "C2": -0.39, "C5": -0.31, "C7": -0.38, "C10": -0.26, "C13": -0.27, "C15": -0.18, "C18": -0.18, "C21": -0.11, "C23": -0.17, "C26": -0.22, "C29": -0.13, "C31": -0.18}, "work_function_eV": {"the_layer_alone": 4.84, "with_it": 4.33}, "wavenumbers_cm-1": "1054i 32 38 54 83 96 105 124 167 176 185 195 222 236 251 282 297 302 344 361 366 377 382 399 408 426 428 438 459 465 541 563 586 616 640 662 725 741 757 760 770 780 808 844 855 866 876 882 903 904 910 914 919 923 942 944 948 990 998 1003 1063 1073 1081 1140 1157 1159 1191 1201 1214 1251 1259 1330 1338 1358 1363 1387 1390 1437 1445 1451 1487 1695 2604 2683 2741 2892 2918 2921 2952 2968 2969 2970 3008 3009 3017 3017 3032 3045 3073 3082 3089 3115", "to_the_nearest_spectators_Å": ["H14–H(l) 2.00", "H34–H(l) 2.13", "H6–H(l) 2.18"]}}, "notes": ["Some of the clean face's values are from a cell of another width.", "The clean face's top is no saddle."], "run_times": ["a search for a fragment's layers with the learned potential PET-MAD (142 atoms): 2,122 s on 16 vCPUs (AMD EPYC).", "anneals by molecular dynamics, and relaxations with a learned potential, and not DFT (120 atoms): 104 s on one shared H100.", "relaxations with a learned potential, and not DFT (120 atoms): 1 s on one shared H100.", "rev-vdW-DF2 relaxation of a slab in our DFT code, 4 runs (120 atoms): 72 to 83 s each on 16 vCPUs (AMD EPYC).", "rev-vdW-DF2 single point on a slab in our DFT code, with a search for lower electronic states, 3 runs (120 atoms): 57 to 734 s each on 16 vCPUs (AMD EPYC).", "a search for a fragment's poses with the learned potential PET-MAD (133 atoms): 1,931 s on 16 vCPUs (AMD EPYC).", "a search for a step's saddles with the learned potential PET-MAD, 2 runs (134 to 154 atoms): 7,454 to 9,037 s each on 16 vCPUs (AMD EPYC).", "a search for a fragment's poses among spectators with the learned potential PET-MAD (153 atoms): 516 s on 16 vCPUs (Intel Xeon).", "rev-vdW-DF2 search for a saddle and its ends in our DFT code, with the learned potential PET-MAD choosing the steps, 2 runs (154 atoms): 2,836 to 11,470 s each on 16 vCPUs (AMD EPYC, Intel Xeon).", "r²SCAN+rVV10 single point on a slab in our DFT code, with a search for lower electronic states, 2 runs (120 to 154 atoms): 262 to 472 s each on 16 vCPUs (AMD EPYC, Intel Xeon).", "optB88-vdW single point on a slab in our DFT code, with a search for lower electronic states, 2 runs (120 to 154 atoms): 132 to 369 s each on 16 vCPUs (AMD EPYC, Intel Xeon).", "RPBE single point on a slab in our DFT code, with a search for lower electronic states, 2 runs (120 to 154 atoms): 77 to 155 s each on 16 vCPUs (AMD EPYC, Intel Xeon).", "a run of our DFT code that needed more memory (154 atoms): 296 s on 16 vCPUs (AMD EPYC).", "rev-vdW-DF2 single point on a slab in our DFT code, with a search for lower electronic states (154 atoms): 485 s on 32 vCPUs (AMD EPYC).", "rev-vdW-DF2 force constants of an adsorbate by finite differences in our DFT code, 6 runs (154 atoms): 1,623 to 3,977 s each on 16 vCPUs (Intel Xeon)."]}